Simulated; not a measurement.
{"series": "NiF*, on the clean faces of conductors", "what_changes": "the face", "about": "These values are gathered from the members' own records, and the series may have further members that aren't given here. A pair of members is compared in the methods that have both. The methods disagree on it if two put it in opposite orders, each by more than any stated margin, and it's otherwise too close to tell if one is within that margin. Signs are counted likewise. A percentage is null where the mean size is within the margin. Agreement between methods doesn't show that they're right.", "quantities": [{"quantity": "the energy of Ni(solid) + HF(g) → NiF* + 0.5 H2(g), in eV", "methods_and_checks": ["Plane-wave PAW DFT. rev-vdW-DF2 made the structures and vibrations, from starts that learned potentials proposed, and r²SCAN+rVV10, optB88-vdW and RPBE are single points on those structures. optB88-vdW is close kin to rev-vdW-DF2, so their agreement shows little, and RPBE has no dispersion, so it binds large fragments too weakly. A star marks what is adsorbed. Each fragment is alone in its cell on a clean face, where a film that grows is crowded and rough. Energies are electronic, with no zero-point energy unless they say so. Against 9 binding energies of H, O and small molecules on Ru, Rh and Ir, derived from measurements, the mean absolute error was 0.33 eV (29% of the mean size) in rev-vdW-DF2, 0.49 (43%) in r²SCAN+rVV10, 0.33 (29%) in optB88-vdW and 0.29 (25%) in RPBE. In rev-vdW-DF2, all of them were too strong. RPBE's error is mostly that of NH₃ and two alkanes, which it binds too weakly or not at all. In rev-vdW-DF2, 7 differences between them of over 0.2 eV (0.61 on average) were 25% off, and 100% had the right sign. So rev-vdW-DF2 missed our pass mark (0.2 eV and 25%, with differences under 50% off and 85% right in sign). Trends between faces are barely tested. No measured case had a halogen, a precursor or a large ligand, or was on Mo or a compound. In all 26 whole reactions that were checked against tabulated enthalpies (of metal halides, carbonyls and RuO₄), all four methods put the way from the gaseous precursor to the film too far uphill, by a mean 1.6 to 1.9 eV a molecule (47% to 57% of the mean size). Their spread doesn't show this error, and how it's shared among the steps is unknown."], "members": [{"member": "NiSi(010)", "note": "In DFT 1 of its 3 starts didn't stay whole, and the lowest of those became Ni* + F*, so this minimum may be a high and short-lived one, whose energy is no guide to how strongly the face binds it.", "rev-vdW-DF2": -0.71, "r²SCAN+rVV10": -0.88, "optB88-vdW": -0.76, "RPBE": -0.5}, {"member": "NiSi(111)", "note": "In DFT 2 of its 5 starts didn't stay whole, and the lowest of those became Ni* + F*, so this minimum may be a high and short-lived one, whose energy is no guide to how strongly the face binds it.", "rev-vdW-DF2": -1.26, "r²SCAN+rVV10": -1.38, "optB88-vdW": -1.34, "RPBE": -1.12}, {"member": "NiSi₂(111)", "rev-vdW-DF2": -0.2, "r²SCAN+rVV10": -0.18, "optB88-vdW": -0.25, "RPBE": -0.17}, {"member": "δ-Ni₂Si(100)", "rev-vdW-DF2": -0.16, "r²SCAN+rVV10": -0.25, "optB88-vdW": -0.21, "RPBE": -0.04}], "agreement": {"margin": 0.05, "all methods but RPBE": {"on_each_member's_sign": {"agree": 4, "disagree": 0}, "on_each_pair's_order": {"agree": 5, "disagree": 0, "too_close_to_tell": 1}}, "all methods": {"on_each_member's_sign": {"agree": 3, "disagree": 0, "too_close_to_tell": 1}, "on_each_pair's_order": {"agree": 5, "disagree": 1}}, "r²SCAN+rVV10 against rev-vdW-DF2": {"on_each_member's_sign": {"agree": 4, "disagree": 0}, "on_each_pair's_order": {"agree": 5, "disagree": 0, "too_close_to_tell": 1}, "mean_difference": -0.09, "mean_absolute_difference_as_percent_of_the_mean_size": 17.2, "mean_absolute_difference_in_changes_between_members_as_percent_of_their_mean_size": 15.7}, "optB88-vdW against rev-vdW-DF2": {"on_each_member's_sign": {"agree": 4, "disagree": 0}, "on_each_pair's_order": {"agree": 5, "disagree": 0, "too_close_to_tell": 1}, "mean_difference": -0.0575, "mean_absolute_difference_as_percent_of_the_mean_size": 9.9, "mean_absolute_difference_in_changes_between_members_as_percent_of_their_mean_size": 2.4}, "RPBE against rev-vdW-DF2": {"on_each_member's_sign": {"agree": 3, "disagree": 0, "too_close_to_tell": 1}, "on_each_pair's_order": {"agree": 5, "disagree": 0, "too_close_to_tell": 1}, "mean_difference": 0.125, "mean_absolute_difference_as_percent_of_the_mean_size": 21.5, "mean_absolute_difference_in_changes_between_members_as_percent_of_their_mean_size": 14.7}}}]}